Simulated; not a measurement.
{"formula": "CaAcAgTe3", "space_group": "P2_1/m", "property": "point defect", "of": {"defect": "N on Te's site", "site": ["Te", "2e", 0.5739, 0.25, 0.3353]}, "method": {"name": "HSE06 supercell at one k-point, with the atoms held where r²SCAN+rVV10 left them after a search in PBEsol, and corrected for its size", "program": "VASP 6.6.1, with our DFT code for the band gap and the permittivities, and pydefect 0.10.1 for the correction", "known_error": "Only two deep acceptors' levels were checked, which were 0.06 and 0.13 eV deeper than measured."}, "notes": ["The remaining notes are on the crystal's structure and ground state.", "r²SCAN+rVV10 puts Cu's and Ag's filled d levels too high, so such a compound's gap is typically 0.6 to 1.1 eV too narrow, and can close.", "With spin–orbit coupling a gap in r²SCAN+rVV10 is usually too narrow, so it needn't be nearer the real one than the gap without."], "caution": "Some of these results are doubtful; see the notes after them.", "structure": {"cell": {"a": 9.079, "b": 4.47, "c": 9.881, "beta": 103.24}, "sites": [["Ag", "2e", 0.0786, 0.25, 0.0779], ["Ca", "2e", 0.6677, 0.25, 0.6609], ["Ac", "2e", 0.1873, 0.25, 0.7414], ["Te", "2e", 0.093, 0.25, 0.3696], ["Te", "2e", 0.5739, 0.25, 0.3353], ["Te", "2e", 0.7505, 0.25, 0.9899]], "relaxed_in": "r²SCAN+rVV10", "starting_structure": "a calculated one from the Alexandria database"}, "values": {"host_band_gap_eV": 1.48, "stable_charges": [1, -1], "transition_levels": [{"charges": "+1/-1", "above_valence_band_eV": 0.36, "below_conduction_band_eV": 1.12}]}, "ground_state": {"method": "r²SCAN+rVV10", "program": "our DFT code", "energy_above_hull_meV_per_atom": 21, "magnetic_order": "none"}, "notes_on_the_results": {"notes": ["Charges from +1 to −1 were calculated, in a supercell of 48 atoms whose images lie 11.8 Å apart. There, at one mean-value k-point, away from Γ, VASP relaxed twelve defect structures with PBEsol, and then, with r²SCAN+rVV10, the best at each charge that the defect held. A relaxation stops, often at its first step in the second functional, once it is predicted to gain under 4 meV more in the first or 8 meV in the second, and that gain is counted. One that runs out of steps may have up to 50 meV left. The size correction (after Kumagai and Oba) uses a static permittivity of 12.0 to 15.8 by axis. Of three sites it is on the one that is lowest at a charge of −1, by 0.33 and 0.41 eV in PBEsol. Its other charges were started only there, and on another site its levels may differ.", "VASP then ran HSE06 on three of the defect's structures and on the perfect cell, with the atoms held. Those are the states that were stable in r²SCAN or might become so, and the hybrid hasn't tested any other charge. The valence-band top is the perfect cell's highest level, moved by r²SCAN's step from its k-point to the true top, and the gap of 1.5 eV is HSE06's by our DFT code. These values leave out spin–orbit coupling, which narrows the ground state's gap by 0.21 eV.", "As the Fermi level rises through the gap, the defect's charge goes from +1 to −1. (+1/−1) lies 0.36 eV above the valence-band top and 1.12 eV below the conduction-band bottom. It takes more than one electron at once (negative U), and there the charge 0 lies 0.26 eV higher.", "Counting from the valence-band top, the study from r²SCAN+rVV10's energies, in the same gap, has (+1/−1) at 0.24 eV.", "At a charge of −1, it has 1 Ca at 2.29 Å and 2 Ac at 2.35 Å, where Te had 3 Ca at 3.14 Å and 2 Ac at 3.32 Å (of which 2 Ca are now 3.95 Å away), and lies 0.9 Å off the site, and one Ca atom has moved 0.8 Å towards the defect's site. At a charge of +1, it has 1 Te at 2.05 Å and 2 Ac at 2.40 Å, where Te had 3 Ca at 3.14 Å and 2 Ac at 3.32 Å (of which 3 Ca are now 4.69 to 5.06 Å away), and lies 2.1 Å off the site.", "At a charge of +1 it has moved so far that it is really an interstitial beside a vacancy. Only the nearest neighbours are listed, so longer bonds may be left out."]}, "run_times": {"this_property": ["Our DFT code, r²SCAN single point, 2 runs (12 atoms): 26 s (30 k-points) and 66 s (100 k-points) on 4 vCPUs (Intel Xeon).", "Our DFT code, r²SCAN single point with band energies (12 atoms, 30 k-points, bands at 68 k-points): 12 s on 16 vCPUs (AMD EPYC).", "Our DFT code, r²SCAN single point with band energies, 3 runs (12 atoms): from 30 s (30 k-points, bands at 20 k-points) to 34 s (48 k-points, bands at 4 k-points) on 4 vCPUs (Intel Xeon), summing to 98 s.", "Our DFT code, HSE06 single point with band energies (12 atoms, 30 k-points, bands at 3 k-points): 2.8 min on 32 vCPUs (Intel Xeon).", "Our DFT code, r²SCAN DFPT Γ-point phonons, permittivity and Born charges with their ground state (12 atoms, 72 k-points, 192-point k-mesh for the field's response in a reduced basis): 14 min on 16 vCPUs (AMD EPYC).", "pydefect, finite-size charge corrections, 16 runs: 2 to 4 s each on 4 vCPUs (Intel Xeon), summing to 49 s.", "Its runs, timed or not, include those on the perfect crystal, and the semilocal search for the defect's structures."]}}